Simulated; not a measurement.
{"formula": "Cu2ZnSiTeS3", "space_group": "Cm", "property": "point defect", "of": {"defect": "S vacancy", "site": ["S", "2a", 0.8618, 0, 0.7052]}, "method": {"name": "DD-RSH-CAM supercell at one k-point, with the atoms held where r²SCAN left them after a search in PBEsol, and corrected for its size", "program": "VASP 6.6.1, with our DFT code for the band gap and the permittivities, and pydefect 0.10.1 for the correction", "known_error": "Seven anion vacancies' levels were 0.2 eV from measured ones on average."}, "notes": ["The remaining notes are on the crystal's structure and ground state.", "r²SCAN puts Cu's and Ag's filled d levels too high, so such a compound's gap is typically 0.6 to 1.1 eV too narrow, and can close."], "caution": "Some of these results are doubtful; see the notes after them.", "structure": {"cell": {"a": 7.723, "b": 7.565, "c": 6.612, "beta": 124.77}, "sites": [["Cu", "4b", 0, 0.2187, 0], ["Zn", "2a", 0.4912, 0, 0.46], ["Si", "2a", 0.9632, 0, 0.4617], ["Te", "2a", 0.3554, 0, 0.7403], ["S", "2a", 0.8618, 0, 0.7052], ["S", "4b", 0.3581, 0.2681, 0.2246]], "relaxed_in": "r²SCAN", "starting_structure": "a calculated one from the Open Quantum Materials Database"}, "values": {"host_band_gap_eV": 2.16, "stable_charges": [0], "further_charges_may_be_stable": true, "transition_levels": []}, "ground_state": {"method": "r²SCAN", "program": "our DFT code", "energy_above_hull_meV_per_atom": 50, "magnetic_order": "none"}, "notes_on_the_results": {"notes": ["Charges from +2 to 0 were calculated, in a supercell of 48 atoms whose images lie 10.1 Å apart. There, at one mean-value k-point, away from Γ, VASP relaxed seven defect structures with PBEsol, and then, with r²SCAN, the best at each charge that the defect held. A relaxation stops, often at its first step in the second functional, once it is predicted to gain under 4 meV more in the first or 8 meV in the second, and that gain is counted. One that runs out of steps may have up to 50 meV left. The size correction (after Kumagai and Oba) uses a static permittivity of 9.5 to 10.7 by axis. Of two sites it is on the one that is lowest at a charge of +2, by 0.54 eV in PBEsol. Its other charges were started only there, and on another site its levels may differ.", "VASP then ran DD-RSH-CAM on one of the defect's structures and on the perfect cell, with the atoms held. Those are the states that were stable in r²SCAN or might become so, and the hybrid hasn't tested any other charge. The valence-band top is the perfect cell's highest level, moved by r²SCAN's step from its k-point to the true top, and the gap of 2.2 eV is DD-RSH-CAM's by our DFT code. These values leave out spin–orbit coupling, which hardly changes the ground state's gap. DD-RSH-CAM's share of exact exchange falls from 100% at short range to 13% at long range, which is the inverse of the crystal's electronic permittivity, and is half way between at 0.4 Å. In our tests DD-RSH-CAM gives Cu₂O its measured gap, but makes those of CuCl, CuBr and CuI 0.5 to 0.8 eV too wide.", "The defect seems to be neutral at every Fermi level, with no level found in the gap. No positive state was found to be stable in the gap. No negative state was found to be stable in the gap.", "Counting from the valence-band top, the study from r²SCAN's energies, in HSE06's gap of 1.8 eV, has no level in the gap.", "At a charge of 0, its nearest Si (at first 2.16 Å away) moves about 0.2 Å inwards, its 2 nearest Cu (at first 2.30 Å away) move about 0.7 Å outwards, and its nearest Zn (at first 2.35 Å away) moves about 0.45 Å inwards.", "No run was made at a negative charge, since the search stops where PBEsol shows no level of the defect's own for more electrons, so such a state isn't ruled out.", "The study in r²SCAN has these doubts, which the hybrid hasn't tested. A separate search, for the crystal's doping limits, found this defect lower, with a formation energy at the valence-band top of 3.03 eV at a charge of −1 and 4.59 eV at −2, though perhaps on another site. So a stable charge or a level may be missing or wrong here."]}, "run_times": {"this_property": ["Our DFT code, r²SCAN DFPT permittivity and Born charges with their ground state (8 atoms, 128 k-points, further k-points of its own for the field's response): 36 s on 16 vCPUs (AMD EPYC).", "Our DFT code, RPA@r²SCAN dielectric matrix at one q-point with its ground state (8 atoms, 4 k-points, 662 empty bands, 150 eV screening cutoff): 17 s on 16 vCPUs (AMD EPYC).", "Our DFT code, DD-RSH-CAM single point (8 atoms, 100 k-points): 46 s on 16 vCPUs (AMD EPYC).", "Our DFT code, DD-RSH-CAM's screened stand-in single point with band energies (8 atoms, 100 k-points, bands at 3 k-points): 68 s on 16 vCPUs (AMD EPYC).", "Our DFT code, r²SCAN single point (8 atoms, 60 k-points): 8 s on 4 vCPUs (AMD EPYC).", "Our DFT code, HSE06 single point with band energies (8 atoms, 100 k-points, bands at 3 k-points): 75 s on 16 vCPUs (AMD EPYC).", "Our DFT code, r²SCAN single point with band energies (8 atoms, 128 k-points, bands at 4 k-points): 14 s on 4 vCPUs (AMD EPYC).", "Our DFT code, r²SCAN DFPT Γ-point phonons, permittivity and Born charges with their ground state (8 atoms, 128 k-points, further k-points of its own for the field's response): 55 s on 16 vCPUs (AMD EPYC).", "pydefect, finite-size charge corrections, 4 runs: 2 s each on 4 vCPUs, summing to 8 s.", "Its runs, timed or not, include those on the perfect crystal, and the semilocal search for the defect's structures."]}}